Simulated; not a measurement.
{"fragment": "CH3OH", "formula": "CH4O", "covered_by": "O*, 7 in the cell, or 6.2 a nm²", "face": "Mo(110)", "about": "Part of a network of reactions for the thermal atomic layer deposition of Mo on itself. The slab was cut from the crystal at rev-vdW-DF2's lattice (a = 3.149 Å), and is 6.7 Å thick, with its lowest 50% of atoms held. In rev-vdW-DF2's tests of this slab with Cl, CO and an adatom, a finer k-mesh than the energies' moved an energy of adsorption by up to 0.03 eV (1.5%), a wider cell (where the site was the same) by 0.02 eV (0.8%), and more held layers by 0.02 eV (0.9%), where the percentages are of those energies' mean size. ", "method": "Plane-wave PAW DFT in our DFT code. rev-vdW-DF2 made the structures and vibrations, from starts that learned potentials proposed, and r²SCAN+rVV10, optB88-vdW and RPBE are single points on those structures. optB88-vdW is close kin to rev-vdW-DF2, so their agreement shows little. RPBE has no dispersion, so it binds large fragments too weakly, to the slab and to each other. A star marks what is adsorbed. Energies are electronic, with no zero-point energy unless they say so. PET-MAD ran with D3 dispersion. The slab is Mo64, with its lowest 32 atoms held, in a cell of 1.12 nm² by 25 Å, with a dipole correction. Its k-mesh is 2×2 shifted for structures and 3×3 for energies, which are extrapolated from a Gaussian smearing of 0.2 eV. Each energy had a search for lower electronic states. rev-vdW-DF2's also tested for a magnet, and the other methods have spin only where it found one. In a bond or a structure the slab's atoms are marked (s) and the layer's (l), and z is from the slab's highest atom under the layer alone. Atoms count as bonded within 1.22 times the sum of their covalent radii plus 0.1 Å, and hollows of different stacking aren't told apart. Wavenumbers are with the slab held still, so by the reduced mass the stretch of a bond to one of its atoms is too low, by up to about half where that atom is much the lighter. The layer is held still too, so the stretch of a heavy atom's bond to one of its light atoms can be several times too low. The layer's copies are spectators, and whatever the equation names is added to them. Every structure has that same count, which stay whole on the slab but are arranged anew, and its energy is taken against the layer alone, as its own search arranged it, which needn't be the lowest way. What is added can squeeze the spectators into the rest of a small cell, which can cost more than on a wide face at this coverage. Only a metal atom that is added, bare or in a complex, may bond to spectators, and not if one of its ligands is their like. Any other bond to one counts as another species, and so as another step. Whether such a layer would form, or last at a process's temperature, isn't tested here.", "the_layer_alone_in_rev-vdW-DF2": {"copies_by_their_bonds": {"O to 3 Mo": 7}}, "known_errors": ["Against 9 binding energies of H, O and small molecules on Ru, Rh and Ir, derived from measurements, the mean absolute error was 0.33 eV (29% of the mean size) in rev-vdW-DF2, 0.49 (43%) in r²SCAN+rVV10, 0.33 (29%) in optB88-vdW and 0.29 (25%) in RPBE. In rev-vdW-DF2, all of them were too strong. RPBE's error is mostly that of NH₃ and two alkanes, which it binds too weakly or not at all. In rev-vdW-DF2, 7 differences between them of over 0.2 eV (0.61 on average) were 25% off, and 100% had the right sign. So rev-vdW-DF2 missed our pass mark (0.2 eV and 25%, with differences under 50% off and 85% right in sign). Trends between faces are barely tested. No measured case had a halogen, a precursor or a large ligand, or was on Mo or a compound.", "That check is of clean faces. Among spectators only two values were checked, water's binding among O on Ru and CO's barrier to burning among O on Rh (with 0.44 of a layer, against the measured 0.5), and the mean absolute error was 0.18 eV (20% of the mean size) in rev-vdW-DF2, 0.33 (37%) in r²SCAN+rVV10, 0.18 (21%) in optB88-vdW and 0.27 (30%) in RPBE. These are too few for a pass.", "A lower arrangement may exist. A fragment that is no step's reactant has seldom had such a start.", "Of 161 random states and tops on covered faces, a search twice as long from another seed found one lower by over 0.1 eV for 29 (18%), by 1.12 eV at most, and only a higher one for 25. It found one for 1 of the 2 that had none.", "In 14 random cases with no spin in the narrower cells, VASP's r²SCAN+rVV10 gave the saddles' heights over their two ends within 0.008 eV of this program's on average (1.0% of their mean size), and 0.04 eV at worst."], "search": "The learned potential PET-MAD relaxed 72 starts, and then 32 changes to the lowest. Another learned potential relaxed the lowest again. DFT relaxed 5 of the proposed structures.", "reaction": "CH3OH(g) → CH3OH*", "its_energy_eV": {"covered": {"rev-vdW-DF2": -0.91, "r²SCAN+rVV10": -1.04, "optB88-vdW": -0.97, "RPBE": -0.21, "range": "0.83 eV, 106% of their mean size (0.13 eV without RPBE)", "signs": "agree"}, "clean": {"rev-vdW-DF2": -0.84, "r²SCAN+rVV10": -0.96, "optB88-vdW": -0.87, "RPBE": -0.27}}, "rise_from_the_clean_face_eV": {"rev-vdW-DF2": -0.07, "r²SCAN+rVV10": -0.07, "optB88-vdW": -0.1, "RPBE": 0.06, "range": "0.16 eV, of values near zero (0.03 eV without RPBE)", "signs": "differ, but only by RPBE's"}, "in_rev-vdW-DF2": {"bonded": "O to 1 Mo", "bonded_on_the_clean_face": "O to 1 Mo", "bonds_to_the_slab_Å": {"O5–Mo(s)": [2.29]}, "own_bonds_Å": {"C1–H2": 1.1, "C1–H3": 1.1, "C1–H4": 1.1, "C1–O5": 1.45, "O5–H6": 0.99}, "bader_charge_e": 0.05, "bader_charges_e": {"C1": 0.44, "H2": 0.05, "H3": 0.03, "H4": 0.05, "O5": -1.11, "H6": 0.6}, "work_function_eV": {"the_layer_alone": 5.21, "with_it": 4.43}, "wavenumbers_cm-1": "67 98 148 184 206 284 649 958 1069 1130 1284 1413 1435 1452 2957 3039 3049 3402", "to_the_nearest_spectators_Å": ["H6–O(l) 1.88", "O5–O(l) 2.74", "H4–O(l) 3.08"], "structure_Å": "C1 0.00 0.00 3.37; H2 -0.86 -0.68 3.43; H3 0.62 -0.06 4.28; H4 -0.34 1.03 3.22; O5 0.82 -0.33 2.22; H6 1.33 -1.17 2.35; Mo(s) -0.04 -0.38 0.09; O(l) 2.34 -2.16 1.13; O(l) -1.41 -1.52 1.15; O(l) 0.60 3.08 1.13"}, "run_times": ["a search for a fragment's layers with the learned potential PET-MAD (89 atoms): 1,288 s on 16 vCPUs (AMD EPYC).", "anneals by molecular dynamics, and relaxations with a learned potential, and not DFT (71 atoms): 128 s on one shared H100.", "relaxations with a learned potential, and not DFT, 2 runs (71 to 77 atoms): 1 to 2 s each on one shared H100.", "rev-vdW-DF2 relaxation of a slab in our DFT code, 9 runs (71 to 77 atoms): 40 to 254 s each on 16 vCPUs (AMD EPYC).", "rev-vdW-DF2 single point on a slab in our DFT code, with a search for lower electronic states, 5 runs (71 to 77 atoms): 19 to 755 s each on 16 vCPUs (AMD EPYC, Intel Xeon).", "a search for a fragment's poses with the learned potential PET-MAD (70 atoms): 112 s on 16 vCPUs (AMD EPYC).", "a search for a fragment's poses among spectators with the learned potential PET-MAD (77 atoms): 189 s on 16 vCPUs (Intel Xeon).", "r²SCAN+rVV10 single point on a slab in our DFT code, with a search for lower electronic states, 2 runs (71 to 77 atoms): 205 to 219 s each on 16 vCPUs (AMD EPYC, Intel Xeon).", "optB88-vdW single point on a slab in our DFT code, with a search for lower electronic states, 2 runs (71 to 77 atoms): 46 to 90 s each on 16 vCPUs (AMD EPYC).", "RPBE single point on a slab in our DFT code, with a search for lower electronic states, 2 runs (71 to 77 atoms): 42 to 63 s each on 16 vCPUs (AMD EPYC, Intel Xeon).", "rev-vdW-DF2 force constants of an adsorbate by finite differences in our DFT code (77 atoms): 2,067 s on 16 vCPUs (Intel Xeon)."]}